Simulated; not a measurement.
{"formula": "TiTaPdPt", "space_group": "P4mm", "property": "electric field gradients and quadrupole couplings", "method": {"name": "r²SCAN", "program": "our DFT code", "known_error": "These runs use's own PAW data, which differ from the ground state's."}, "notes": ["The gradients are for atoms at rest. Vzz is the tensor's principal value of largest size. A coupling is the size of eQVzz/h, for the isotope's tabulated quadrupole moment Q (Stone, IAEA, INDC(NDS)-0833, 2021).", "Spin–orbit coupling is left out, which can move the gradients at and beside Ta and Pt. In our tests it moved some heavy elements' by next to nothing, and Bi's in Bi₂Se₃ by over half.", "We haven't compared a gradient at Pt with measurement, so the known error doesn't cover it."], "caution": "Some of these results are doubtful; see the notes after them.", "values": {"sites": {"Ti": {"Vzz_1e21_V_per_m2": 1.73, "asymmetry": 0.0, "isotope": "49Ti", "quadrupole_coupling_size_MHz": 10.3, "highest_NQR_line_MHz": 2.22}, "Ta": {"Vzz_1e21_V_per_m2": 5.35, "asymmetry": 0.0, "isotope": "181Ta", "quadrupole_coupling_size_MHz": 410, "highest_NQR_line_MHz": 87.9}, "Pd": {"Vzz_1e21_V_per_m2": -9.02, "asymmetry": 0.0, "isotope": "105Pd", "quadrupole_coupling_size_MHz": 144, "highest_NQR_line_MHz": 43.2}, "Pt": {"Vzz_1e21_V_per_m2": -27.7, "asymmetry": 0.0, "Vzz_axis": "along c"}}}, "structure": {"cell": {"a": 3.266, "c": 6.032}, "sites": [["Ti", "1a", 0, 0, 0], ["Ta", "1b", 0.5, 0.5, 0.2918], ["Pd", "1a", 0, 0, 0.5166], ["Pt", "1b", 0.5, 0.5, 0.794]], "relaxed_in": "r²SCAN", "starting_structure": "a calculated one from the Alexandria database"}, "ground_state": {"method": "r²SCAN", "program": "our DFT code", "energy_above_hull_meV_per_atom": 102, "magnetic_order": "none"}, "notes_on_the_results": {"notes": ["By Löwdin's projections in our DFT code, Pt's d orbitals hold 8.99 electrons, and dxy + dx²−y² − (dxz + dyz)/2 − dz² is +0.03, with z along the axis of Vzz. These counts move charge from anions to cations, so they compare only between sites with like neighbours, and to about 0.03 electron. A positive imbalance makes Vzz more positive, but uneven p orbitals, which aren't counted, often outweigh it.", "The gradient at Pd and Pt is what is left of large parts that cancel. In our repeats of gradients over 0.3 × 10²¹ V/m² that passed our other checks, our DFT code's and VASP's sizes differed by over a quarter at 3 of 36 sites of Pd.", "At Ti, Ta and Pd, a coarser mesh of k-points may change the gradient by up to a quarter, or by 0.04 × 10²¹ V/m² where it is small."]}, "run_times": {"this_property": ["Our DFT code, r²SCAN single point with electric field gradients (4 atoms, 14,976 k-points): 1.9 min on 4 vCPUs (Intel Xeon).", "Our DFT code, r²SCAN single point with electric field gradients on a coarser k-mesh as a check (4 atoms, 5,832 k-points): 2.0 min on 4 vCPUs (Intel Xeon).", "Our DFT code, r²SCAN single point (4 atoms, 3,200 k-points): 32 s on 4 vCPUs (Intel Xeon).", "Together these used 18 vCPU-minutes."]}}